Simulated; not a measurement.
{"material": "amorphous Si₇₅Ti₁₄Ca₁₁ oxide", "family": "silicate glasses and oxynitrides", "design": {"base": "Si", "second": "Ca", "second_percent": 11, "third": "Ti", "third_percent": 14, "fourth": null, "fourth_percent": 0, "nitrogen": 0}, "nominal_atomic_percent": {"Ca": 3.81, "O": 65.4, "Si": 25.95, "Ti": 4.84}, "method": "One cell of this glass, which learned potentials quenched from the melt and DFT then relaxed. One cell's values scatter about the glass's. Springs kept the hot anions from pairing. So fast a quench leaves more disorder than a real glass has, and the composition may really crystallise or unmix. VASP then calculated the cells in r²SCAN+rVV10 at one k-point, without spin. A cell counts as relaxed if no force is over 0.15 eV/Å. A learned potential proposes how the ions follow a strain or a field, and directions in which it slides are pinned. That can leave one cell's modulus a fifth too high. The moduli are Voigt's averages, an upper bound. Neighbours are counted within 1.32 times the cation's usual distance to its three nearest anions, and their means are over the cations. The mean bond length averages each kind of bond's median. The formation energy is from the elements' crystals and molecules, whose runs had their own cutoff and k-meshes, with no correction. The electrons' responses are plain r²SCAN's. The spectrum is of independent electrons on a finer mesh, with the empty bands raised by HSE06's shift. Tauc's line is fitted where α is 30,000 to 100,000 per cm, and no gap is given where it ends well below the cells' lowest transitions. The index is at 633 nm, from ε∞ in a finite field, with that spectrum's dispersion.", "check_against_measurements": {"summary": "Against measurements on dense films and bulk glasses of oxides and oxynitrides, this method's mean error, and its root-mean-square error in a change, were: density 1% low and 5% (45 cases); Young's modulus 18% low and 21% (29 cases); index 1% high and 3% (34 cases); dielectric constant κ 3% low and 37% (76 cases); Tauc gap 13% low and 23% (31 cases, and 1 with no value). Over amorphous materials of all sorts, they were 1% high and 2% for 50 bond lengths, and 1% high and 13% for 53 coordination numbers. No formation energy or thermal conductivity was compared.", "properties": {"density": {"bar": "met", "least_change_taken_as_resolved": "12%"}, "Young's modulus": {"bar": "missed, with an error in a change of 21% (23% among films), against a bar of 11% and 64% for predicting no change", "least_change_taken_as_resolved": "26%"}, "refractive index": {"bar": "missed, with an error in a change of 4.1% among films, against a bar of 3.5% and 19% for predicting no change", "least_change_taken_as_resolved": "7%"}, "dielectric constant κ": {"bar": "missed, with an error in a change of 37% (45% among films), against a bar of 15% and 90% for predicting no change", "least_change_taken_as_resolved": "57%"}, "Tauc gap": {"bar": "missed, with an error in a change of 23%, against a bar of 9% and 39% for predicting no change", "least_change_taken_as_resolved": "26%"}, "mean bond length": {"bar": "missed, with an error in a change of 2.7% among films, against a bar of 2% and 22% for predicting no change", "least_change_taken_as_resolved": "4%"}, "mean coordination number": {"bar": "missed, with an error in a change of 13% (15% among films), against a bar of 10% and 69% for predicting no change", "least_change_taken_as_resolved": "17%"}}}, "atoms_in_the_cell": {"Ca": 4, "O": 66, "Si": 26, "Ti": 5}, "density_g_per_cm3": 2.283, "youngs_modulus_gpa": 51.709, "mean_coordination": 4.257, "mean_bond_length_angstrom": 1.77, "formation_energy_ev_per_atom": -3.055, "static_dielectric_constant": 5.198, "refractive_index": 1.539, "tauc_gap_ev": 4.144, "bulk_modulus_gpa": 27.799, "shear_modulus_gpa": 21.727, "electronic_dielectric_constant": 2.325, "hse06_gap_between_levels_at_gamma_ev": 4.52, "failures": [], "structure_from_the_learned_potential": {"cubic_cell_side_angstrom": 11.705, "positions_angstrom": {"Ca": [[9.71, 7.653, 4.845], [8.255, 10.636, 5.167], [6.177, 3.148, 9.55], [7.624, 5.178, 11.545]], "O": [[3.992, 8.019, 5.599], [9.778, 5.434, 4.169], [5.571, 10.031, 10.012], [1.521, 8.901, 10.698], [6.013, 8.593, 1.731], [4.576, 10.491, 6.712], [4.379, 1.439, 6.492], [2.94, 3.832, 5.897], [1.934, 7.371, 3.94], [11.052, 6.772, 0.299], [7.983, 3.55, 3.149], [2.305, 9.258, 7.17], [10.53, 2.886, 3.911], [10.41, 10.85, 2.004], [1.037, 2.024, 5.657], [4.748, 10.909, 1.96], [8.23, 11.599, 7.141], [6.824, 0.714, 10.536], [2.22, 3.029, 3.511], [3.087, 6.883, 10.666], [0.73, 11.218, 6.34], [11.546, 7.744, 8.927], [4.103, 4.192, 2.004], [7.913, 10.145, 2.514], [5.846, 4.069, 6.766], [5.176, 4.886, 10.554], [4.594, 8.345, 8.18], [7.838, 8.619, 5.882], [9.208, 6.972, 9.998], [1.74, 7.574, 1.302], [9.135, 5.693, 1.573], [6.488, 5.432, 2.024], [8.06, 2.098, 5.723], [8.652, 0.612, 3.402], [8.578, 0.533, 0.757], [11.221, 7.293, 2.78], [4.392, 0.343, 11.324], [7.21, 8.635, 8.557], [3.842, 8.868, 3.135], [8.498, 4.585, 6.652], [10.301, 0.956, 5.909], [0.805, 9.544, 2.874], [3.686, 9.056, 0.457], [10.654, 9.405, 10.719], [0.554, 4.543, 4.869], [0.505, 10.326, 8.775], [10.615, 5.272, 8.504], [4.375, 6.32, 3.551], [3.638, 1.594, 1.887], [5.061, 0.611, 8.763], [7.959, 4.432, 9.338], [6.166, 1.283, 1.335], [8.372, 8.356, 0.67], [4.51, 6.483, 0.894], [11.507, 4.787, 2.295], [7.531, 2.963, 11.527], [9.368, 2.237, 8.068], [6.82, 6.508, 7.196], [2.66, 0.011, 8.019], [9.367, 7.385, 7.439], [8.051, 7.531, 3.184], [10.294, 9.763, 4.426], [4.789, 2.786, 4.058], [0.162, 0.172, 3.927], [5.682, 7.418, 10.394], [6.972, 5.492, 4.766]], "Si": [[4.17, 0.182, 7.463], [1.658, 3.363, 4.999], [4.884, 5.597, 2.175], [11.261, 10.475, 3.36], [3.545, 7.609, 4.091], [10.702, 6.078, 1.729], [4.577, 9.323, 1.781], [8.895, 11.393, 2.088], [8.959, 1.248, 6.849], [0.119, 0.71, 5.448], [3.684, 2.89, 2.845], [5.768, 8.59, 9.284], [7.351, 1.451, 0.225], [7.768, 7.84, 7.255], [11.01, 4.425, 3.825], [10.232, 6.814, 8.71], [4.708, 0.611, 1.204], [2.502, 8.058, 11.651], [4.597, 6.306, 10.971], [1.027, 7.957, 2.707], [7.017, 5.152, 6.335], [3.883, 8.998, 6.885], [1.53, 10.631, 7.579], [5.466, 11.616, 10.175], [0.23, 9.092, 9.767], [7.59, 8.598, 2.081]], "Ti": [[4.59, 3.086, 5.814], [9.225, 4.067, 8.216], [7.953, 5.427, 3.21], [9.808, 7.961, 11.387], [8.811, 2.312, 4.084]]}}, "structure_relaxed_by_dft": {"cubic_cell_side_angstrom": 11.671, "positions_angstrom": {"Ca": [[9.682, 7.654, 4.819], [8.111, 10.591, 5.087], [6.149, 3.163, 9.491], [7.594, 5.215, 11.468]], "O": [[3.977, 7.96, 5.612], [9.758, 5.431, 4.17], [5.585, 10.01, 10.002], [1.508, 8.903, 10.692], [5.984, 8.556, 1.751], [4.569, 10.437, 6.686], [4.411, 1.403, 6.404], [2.969, 3.798, 5.908], [1.92, 7.327, 3.944], [11.019, 6.747, 0.284], [7.991, 3.522, 3.161], [2.283, 9.236, 7.151], [10.519, 2.882, 3.936], [10.405, 10.816, 1.959], [1.035, 2.015, 5.673], [4.768, 10.89, 1.983], [8.199, 11.468, 7.089], [6.803, 0.748, 10.483], [2.216, 3.014, 3.523], [3.089, 6.885, 10.634], [0.645, 11.168, 6.32], [11.519, 7.725, 8.932], [4.06, 4.188, 1.972], [7.902, 10.118, 2.438], [5.856, 4.036, 6.793], [5.186, 4.882, 10.542], [4.58, 8.32, 8.186], [7.789, 8.571, 5.837], [9.176, 6.938, 9.946], [1.738, 7.551, 1.311], [9.112, 5.649, 1.568], [6.469, 5.397, 2.021], [7.942, 2.021, 5.711], [8.655, 0.611, 3.372], [8.578, 0.56, 0.721], [11.175, 7.287, 2.764], [4.384, 0.342, 11.294], [7.21, 8.62, 8.529], [3.822, 8.842, 3.153], [8.513, 4.517, 6.617], [10.229, 1.03, 5.888], [0.813, 9.521, 2.913], [3.672, 9.056, 0.472], [10.597, 9.395, 10.695], [0.574, 4.542, 4.888], [0.501, 10.322, 8.764], [10.601, 5.241, 8.468], [4.364, 6.283, 3.555], [3.631, 1.589, 1.886], [5.029, 0.602, 8.719], [7.928, 4.454, 9.274], [6.166, 1.302, 1.317], [8.309, 8.267, 0.636], [4.497, 6.486, 0.902], [11.497, 4.783, 2.307], [7.521, 2.997, 11.463], [9.227, 2.174, 8.085], [6.848, 6.462, 7.21], [2.634, 0.042, 7.926], [9.369, 7.379, 7.395], [8.037, 7.505, 3.17], [10.213, 9.77, 4.388], [4.803, 2.812, 4.027], [0.137, 0.202, 3.912], [5.699, 7.404, 10.384], [6.953, 5.456, 4.766]], "Si": [[4.161, 0.178, 7.405], [1.67, 3.349, 5.017], [4.865, 5.576, 2.168], [11.22, 10.461, 3.345], [3.533, 7.57, 4.098], [10.674, 6.057, 1.719], [4.561, 9.306, 1.8], [8.892, 11.372, 2.047], [8.867, 1.195, 6.842], [0.08, 0.728, 5.438], [3.67, 2.891, 2.835], [5.774, 8.572, 9.269], [7.346, 1.485, 0.201], [7.76, 7.819, 7.228], [10.993, 4.42, 3.839], [10.217, 6.785, 8.668], [4.71, 0.616, 1.204], [2.497, 8.05, 11.627], [4.595, 6.304, 10.947], [1.025, 7.935, 2.714], [7.028, 5.111, 6.336], [3.862, 8.953, 6.884], [1.499, 10.612, 7.541], [5.452, 11.595, 10.136], [0.222, 9.091, 9.756], [7.564, 8.557, 2.057]], "Ti": [[4.621, 3.074, 5.79], [9.209, 4.016, 8.205], [7.931, 5.393, 3.203], [9.768, 7.93, 11.334], [8.8, 2.288, 4.12]]}}, "run_times": ["melt and quench on the learned potential PET-MAD-S 1.6 (with VASP's single points, to correct its pressure), 6 runs (98 to 101 atoms): 9,256 to 19,750 s each on 4 vCPUs (AMD EPYC).", "r²SCAN+rVV10 relaxation in VASP, 6 runs (98 to 101 atoms): 525 to 946 s each on 16 vCPUs (AMD EPYC, Intel Xeon).", "r²SCAN response to a field in VASP, 4 runs (99 to 101 atoms): 1,480 to 2,068 s each on 16 vCPUs (AMD EPYC, Intel Xeon).", "r²SCAN+rVV10 force constants in VASP, 4 runs (99 to 101 atoms): 455 to 1,275 s each on 16 vCPUs (AMD EPYC, Intel Xeon).", "r²SCAN+rVV10 elastic constants in VASP, 6 runs (98 to 101 atoms): 926 to 1,623 s each on 16 vCPUs (AMD EPYC, Intel Xeon).", "HSE06 levels in VASP, 4 runs (99 to 101 atoms): 166 to 237 s each on 16 vCPUs (AMD EPYC).", "r²SCAN optical spectrum in VASP, 4 runs (99 to 101 atoms): 483 to 1,072 s each on 16 vCPUs (AMD EPYC).", "r²SCAN response to a field in VASP (again, by damped steps, as the Born charges had missed their sum rule) (99 atoms): 2,850 s on 16 vCPUs (AMD EPYC)."]}